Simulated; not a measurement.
{"series": "Responses to fields and strains: AlN with 12 X on cation sites, in a cell of 48 formula units, stress-free", "what_changes": "the element X", "about": "These values are gathered from the members' own records, and the series may have further members that aren't given here. A pair of members is compared in the methods that have both. The methods disagree on it if two put it in opposite orders, each by more than any stated margin, and it's otherwise too close to tell if one is within that margin. Signs are counted likewise. A percentage is null where the mean size is within the margin. Agreement between methods doesn't show that they're right.", "quantities": [{"quantity": "the wurtzite phase's static permittivity along c", "methods_and_checks": ["DFT, for one domain at 0 K, from structures that the learned potential PET-MAD proposed. Each functional has its own relaxations. Against measurements, the static permittivity of stress-free cells in r²SCAN+rVV10 had errors of −35 to +15% (9 values) in AlN and its alloys."], "members": [{"member": "Sc", "r²SCAN+rVV10": 11.97, "r²SCAN": 11.98, "PBEsol": 12.8, "LDA": 12.58, "HSE06": 11.86}, {"member": "B", "r²SCAN+rVV10": 11.8, "r²SCAN": 11.56, "PBEsol": 12.54, "LDA": 12.98, "HSE06": 10.96}, {"member": "Y", "r²SCAN+rVV10": 12.49, "r²SCAN": 12.56, "PBEsol": 13.34, "LDA": 13.04, "HSE06": 12.49}, {"member": "Gd", "r²SCAN+rVV10": 12.56, "r²SCAN": 12.63, "PBEsol": 13.36, "LDA": 13.09, "HSE06": 12.51}, {"member": "La", "r²SCAN+rVV10": 15.26, "r²SCAN": 15.38, "PBEsol": 16.3, "LDA": 16.0, "HSE06": 14.88}, {"member": "Lu", "r²SCAN+rVV10": 11.44, "r²SCAN": 11.48, "PBEsol": 12.17, "LDA": 11.91, "HSE06": 11.51}, {"member": "In", "r²SCAN+rVV10": 10.15, "r²SCAN": 10.2, "PBEsol": 10.82, "LDA": 10.47, "HSE06": 10.0}, {"member": "Er", "r²SCAN+rVV10": 11.92, "r²SCAN": 11.97, "PBEsol": 12.68, "LDA": 12.41, "HSE06": 11.94}, {"member": "Nd", "r²SCAN+rVV10": 13.58, "r²SCAN": 13.67, "PBEsol": 14.38, "LDA": 14.06, "HSE06": 13.37}, {"member": "Dy", "r²SCAN+rVV10": 12.22, "r²SCAN": 12.28, "PBEsol": 13.0, "LDA": 12.72, "HSE06": 12.22}, {"member": "Yb", "r²SCAN+rVV10": 11.68, "r²SCAN": 11.72, "PBEsol": 12.38, "LDA": 12.13, "HSE06": 11.69}, {"member": "Sb", "r²SCAN+rVV10": 18.45, "r²SCAN": 18.17, "PBEsol": 20.94, "LDA": 20.39, "HSE06": 17.43}, {"member": "Cr", "note": "No value in r²SCAN+rVV10. Its gap is under 0.3 eV, so no response was calculated.", "HSE06": 12.66}, {"member": "Fe", "note": "Its own record lists a doubt. In r²SCAN+rVV10 the wurtzite phase's gap is under 0.6 eV, where a functional's error in the gap can weigh heavily on the responses. In the wurtzite phase the DFT code warned of changed_order, lower_energy_magnetic_state and unconfirmed_state.", "r²SCAN+rVV10": 11.13, "r²SCAN": 11.18, "HSE06": 10.75}], "agreement": {"margin": 0.05, "all methods": {"on_each_member's_sign": {"agree": 13, "disagree": 0}, "on_each_pair's_order": {"agree": 71, "disagree": 6, "too_close_to_tell": 1}}, "r²SCAN+rVV10 against HSE06": {"on_each_member's_sign": {"agree": 13, "disagree": 0}, "on_each_pair's_order": {"agree": 74, "disagree": 2, "too_close_to_tell": 2}, "mean_difference": 0.234, "mean_absolute_difference_as_percent_of_the_mean_size": 2.0, "mean_absolute_difference_in_changes_between_members_as_percent_of_their_mean_size": 17.6}, "r²SCAN against HSE06": {"on_each_member's_sign": {"agree": 13, "disagree": 0}, "on_each_pair's_order": {"agree": 75, "disagree": 1, "too_close_to_tell": 2}, "mean_difference": 0.244, "mean_absolute_difference_as_percent_of_the_mean_size": 2.0, "mean_absolute_difference_in_changes_between_members_as_percent_of_their_mean_size": 13.8}, "PBEsol against HSE06": {"on_each_member's_sign": {"agree": 12, "disagree": 0}, "on_each_pair's_order": {"agree": 62, "disagree": 3, "too_close_to_tell": 1}, "mean_difference": 1.15, "mean_absolute_difference_as_percent_of_the_mean_size": 9.2, "mean_absolute_difference_in_changes_between_members_as_percent_of_their_mean_size": 33.5}, "LDA against HSE06": {"on_each_member's_sign": {"agree": 12, "disagree": 0}, "on_each_pair's_order": {"agree": 59, "disagree": 6, "too_close_to_tell": 1}, "mean_difference": 0.91, "mean_absolute_difference_as_percent_of_the_mean_size": 7.2, "mean_absolute_difference_in_changes_between_members_as_percent_of_their_mean_size": 35.8}}}, {"quantity": "the wurtzite phase's e33, in C/m²", "methods_and_checks": ["DFT, for one domain at 0 K, from structures that the learned potential PET-MAD proposed. Each functional has its own relaxations. Against measurements, the constants e of stress-free cells in r²SCAN+rVV10 had errors of −13 to +24% (14 values) in AlN and its alloys."], "members": [{"member": "Sc", "r²SCAN+rVV10": 2.25, "r²SCAN": 2.17, "PBEsol": 2.36, "LDA": 2.49, "HSE06": 2.27}, {"member": "B", "r²SCAN+rVV10": 1.05, "r²SCAN": 1.0, "PBEsol": 1.17, "LDA": 1.16, "HSE06": 1.16}, {"member": "Y", "r²SCAN+rVV10": 1.92, "r²SCAN": 1.86, "PBEsol": 2.05, "LDA": 2.13, "HSE06": 1.94}, {"member": "Gd", "r²SCAN+rVV10": 1.7, "r²SCAN": 1.64, "PBEsol": 1.83, "LDA": 1.91, "HSE06": 1.71}, {"member": "La", "r²SCAN+rVV10": 1.11, "r²SCAN": 1.06, "PBEsol": 1.25, "LDA": 1.29, "HSE06": 1.12}, {"member": "Lu", "r²SCAN+rVV10": 2.01, "r²SCAN": 1.94, "PBEsol": 2.09, "LDA": 2.18, "HSE06": 2.02}, {"member": "In", "r²SCAN+rVV10": 1.36, "r²SCAN": 1.3, "PBEsol": 1.37, "LDA": 1.42, "HSE06": 1.34}, {"member": "Er", "r²SCAN+rVV10": 1.93, "r²SCAN": 1.87, "PBEsol": 2.04, "LDA": 2.12, "HSE06": 1.93}, {"member": "Nd", "r²SCAN+rVV10": 1.39, "r²SCAN": 1.35, "PBEsol": 1.55, "LDA": 1.59, "HSE06": 1.43}, {"member": "Dy", "r²SCAN+rVV10": 1.82, "r²SCAN": 1.77, "PBEsol": 1.95, "LDA": 2.02, "HSE06": 1.83}, {"member": "Yb", "r²SCAN+rVV10": 2.02, "r²SCAN": 1.96, "PBEsol": 2.11, "LDA": 2.2, "HSE06": 2.02}, {"member": "Sb", "r²SCAN+rVV10": 0.17, "r²SCAN": 0.13, "PBEsol": 0.17, "LDA": 0.23, "HSE06": 0.27}, {"member": "Cr", "note": "No value in r²SCAN+rVV10. Its gap is under 0.3 eV, so no response was calculated.", "HSE06": 2.31}, {"member": "Fe", "note": "Its own record lists a doubt. In r²SCAN+rVV10 the wurtzite phase's gap is under 0.6 eV, where a functional's error in the gap can weigh heavily on the responses. In the wurtzite phase the DFT code warned of changed_order, lower_energy_magnetic_state and unconfirmed_state.", "r²SCAN+rVV10": 1.37, "r²SCAN": 1.32, "HSE06": 1.39}], "agreement": {"margin": 0.015, "all methods": {"on_each_member's_sign": {"agree": 13, "disagree": 0}, "on_each_pair's_order": {"agree": 74, "disagree": 1, "too_close_to_tell": 3}}, "r²SCAN+rVV10 against HSE06": {"on_each_member's_sign": {"agree": 13, "disagree": 0}, "on_each_pair's_order": {"agree": 74, "disagree": 1, "too_close_to_tell": 3}, "mean_difference": -0.0254, "mean_absolute_difference_as_percent_of_the_mean_size": 1.8, "mean_absolute_difference_in_changes_between_members_as_percent_of_their_mean_size": 6.5}, "r²SCAN against HSE06": {"on_each_member's_sign": {"agree": 13, "disagree": 0}, "on_each_pair's_order": {"agree": 75, "disagree": 1, "too_close_to_tell": 2}, "mean_difference": -0.0815, "mean_absolute_difference_as_percent_of_the_mean_size": 5.2, "mean_absolute_difference_in_changes_between_members_as_percent_of_their_mean_size": 6.0}, "PBEsol against HSE06": {"on_each_member's_sign": {"agree": 12, "disagree": 0}, "on_each_pair's_order": {"agree": 63, "disagree": 1, "too_close_to_tell": 2}, "mean_difference": 0.075, "mean_absolute_difference_as_percent_of_the_mean_size": 5.8, "mean_absolute_difference_in_changes_between_members_as_percent_of_their_mean_size": 11.0}, "LDA against HSE06": {"on_each_member's_sign": {"agree": 12, "disagree": 0}, "on_each_pair's_order": {"agree": 63, "disagree": 1, "too_close_to_tell": 2}, "mean_difference": 0.142, "mean_absolute_difference_as_percent_of_the_mean_size": 9.3, "mean_absolute_difference_in_changes_between_members_as_percent_of_their_mean_size": 13.9}}}, {"quantity": "the wurtzite phase's d33 with its plane clamped, in pm/V", "methods_and_checks": ["DFT, for one domain at 0 K, from structures that the learned potential PET-MAD proposed. Each functional has its own relaxations. Against measurements, the constants d of stress-free cells in r²SCAN+rVV10 had errors of −22 to +28% (9 values) in AlN and its alloys."], "members": [{"member": "Sc", "r²SCAN+rVV10": 9.06, "r²SCAN": 8.66, "PBEsol": 10.55, "LDA": 10.84, "HSE06": 9.2}, {"member": "B", "r²SCAN+rVV10": 2.58, "r²SCAN": 2.47, "PBEsol": 3.07, "LDA": 2.92, "HSE06": 2.83}, {"member": "Y", "r²SCAN+rVV10": 7.3, "r²SCAN": 7.11, "PBEsol": 8.56, "LDA": 8.47, "HSE06": 7.49}, {"member": "Gd", "r²SCAN+rVV10": 6.25, "r²SCAN": 6.07, "PBEsol": 7.32, "LDA": 7.28, "HSE06": 6.36}, {"member": "La", "r²SCAN+rVV10": 4.01, "r²SCAN": 3.89, "PBEsol": 4.86, "LDA": 4.79, "HSE06": 4.09}, {"member": "Lu", "r²SCAN+rVV10": 7.67, "r²SCAN": 7.43, "PBEsol": 8.76, "LDA": 8.76, "HSE06": 7.81}, {"member": "In", "r²SCAN+rVV10": 3.92, "r²SCAN": 3.79, "PBEsol": 4.2, "LDA": 4.14, "HSE06": 3.87}, {"member": "Er", "r²SCAN+rVV10": 7.29, "r²SCAN": 7.08, "PBEsol": 8.44, "LDA": 8.38, "HSE06": 7.37}, {"member": "Nd", "r²SCAN+rVV10": 5.01, "r²SCAN": 4.92, "PBEsol": 6.05, "LDA": 5.91, "HSE06": 5.26}, {"member": "Dy", "r²SCAN+rVV10": 6.8, "r²SCAN": 6.6, "PBEsol": 7.91, "LDA": 7.86, "HSE06": 6.89}, {"member": "Yb", "r²SCAN+rVV10": 7.73, "r²SCAN": 7.5, "PBEsol": 8.8, "LDA": 8.81, "HSE06": 7.8}, {"member": "Sb", "r²SCAN+rVV10": 0.57, "r²SCAN": 0.43, "PBEsol": 0.61, "LDA": 0.77, "HSE06": 0.88}, {"member": "Cr", "note": "No value in r²SCAN+rVV10. Its gap is under 0.3 eV, so no response was calculated. Its own record lists a doubt. The wurtzite phase's softest strain has a modulus of 11 GPa in HSE06, so the constants d that involve it are uncertain.", "HSE06": 9.45}, {"member": "Fe", "note": "Its own record lists a doubt. In r²SCAN+rVV10 the wurtzite phase's gap is under 0.6 eV, where a functional's error in the gap can weigh heavily on the responses. In the wurtzite phase the DFT code warned of changed_order, lower_energy_magnetic_state and unconfirmed_state.", "r²SCAN+rVV10": 4.03, "r²SCAN": 3.89, "HSE06": 4.11}], "agreement": {"margin": 0.05, "all methods": {"on_each_member's_sign": {"agree": 13, "disagree": 0}, "on_each_pair's_order": {"agree": 75, "disagree": 0, "too_close_to_tell": 3}}, "r²SCAN+rVV10 against HSE06": {"on_each_member's_sign": {"agree": 13, "disagree": 0}, "on_each_pair's_order": {"agree": 75, "disagree": 0, "too_close_to_tell": 3}, "mean_difference": -0.134, "mean_absolute_difference_as_percent_of_the_mean_size": 2.5, "mean_absolute_difference_in_changes_between_members_as_percent_of_their_mean_size": 3.9}, "r²SCAN against HSE06": {"on_each_member's_sign": {"agree": 13, "disagree": 0}, "on_each_pair's_order": {"agree": 75, "disagree": 0, "too_close_to_tell": 3}, "mean_difference": -0.317, "mean_absolute_difference_as_percent_of_the_mean_size": 5.6, "mean_absolute_difference_in_changes_between_members_as_percent_of_their_mean_size": 4.7}, "PBEsol against HSE06": {"on_each_member's_sign": {"agree": 12, "disagree": 0}, "on_each_pair's_order": {"agree": 65, "disagree": 0, "too_close_to_tell": 1}, "mean_difference": 0.773, "mean_absolute_difference_as_percent_of_the_mean_size": 14.1, "mean_absolute_difference_in_changes_between_members_as_percent_of_their_mean_size": 17.2}, "LDA against HSE06": {"on_each_member's_sign": {"agree": 12, "disagree": 0}, "on_each_pair's_order": {"agree": 65, "disagree": 0, "too_close_to_tell": 1}, "mean_difference": 0.757, "mean_absolute_difference_as_percent_of_the_mean_size": 13.3, "mean_absolute_difference_in_changes_between_members_as_percent_of_their_mean_size": 18.8}}}, {"quantity": "the wurtzite phase's thickness coupling kt², in %", "methods_and_checks": ["DFT, for one domain at 0 K, from structures that the learned potential PET-MAD proposed. Each functional has its own relaxations. Against measurements, the coupling of stress-free cells in r²SCAN+rVV10 had errors of −4 to +94% (7 values) in AlN and its alloys."], "members": [{"member": "Sc", "r²SCAN+rVV10": 16.1, "r²SCAN": 15.0, "PBEsol": 18.0, "LDA": 19.5, "HSE06": 16.6}, {"member": "B", "r²SCAN+rVV10": 2.5, "r²SCAN": 2.4, "PBEsol": 3.1, "LDA": 2.9, "HSE06": 3.3}, {"member": "Y", "r²SCAN+rVV10": 11.2, "r²SCAN": 10.7, "PBEsol": 13.0, "LDA": 13.5, "HSE06": 11.6}, {"member": "Gd", "r²SCAN+rVV10": 8.7, "r²SCAN": 8.2, "PBEsol": 10.2, "LDA": 10.7, "HSE06": 8.9}, {"member": "La", "r²SCAN+rVV10": 3.2, "r²SCAN": 3.0, "PBEsol": 4.0, "LDA": 4.2, "HSE06": 3.3}, {"member": "Lu", "r²SCAN+rVV10": 13.2, "r²SCAN": 12.4, "PBEsol": 14.5, "LDA": 15.3, "HSE06": 13.4}, {"member": "In", "r²SCAN+rVV10": 5.6, "r²SCAN": 5.2, "PBEsol": 5.6, "LDA": 6.0, "HSE06": 5.5}, {"member": "Er", "r²SCAN+rVV10": 11.8, "r²SCAN": 11.1, "PBEsol": 13.3, "LDA": 13.9, "HSE06": 11.9}, {"member": "Nd", "r²SCAN+rVV10": 5.5, "r²SCAN": 5.2, "PBEsol": 6.9, "LDA": 7.0, "HSE06": 6.0}, {"member": "Dy", "r²SCAN+rVV10": 10.3, "r²SCAN": 9.7, "PBEsol": 11.8, "LDA": 12.4, "HSE06": 10.4}, {"member": "Yb", "r²SCAN+rVV10": 13.1, "r²SCAN": 12.4, "PBEsol": 14.5, "LDA": 15.3, "HSE06": 13.2}, {"member": "Sb", "r²SCAN+rVV10": 0.1, "r²SCAN": 0.0, "PBEsol": 0.1, "LDA": 0.1, "HSE06": 0.2}, {"member": "Cr", "note": "No value in r²SCAN+rVV10. Its gap is under 0.3 eV, so no response was calculated.", "HSE06": 16.3}, {"member": "Fe", "note": "Its own record lists a doubt. In r²SCAN+rVV10 the wurtzite phase's gap is under 0.6 eV, where a functional's error in the gap can weigh heavily on the responses. In the wurtzite phase the DFT code warned of changed_order, lower_energy_magnetic_state and unconfirmed_state.", "r²SCAN+rVV10": 5.3, "r²SCAN": 4.9, "HSE06": 5.7}], "agreement": {"margin": 0.15, "all methods": {"on_each_member's_sign": {"agree": 12, "disagree": 0, "too_close_to_tell": 1}, "on_each_pair's_order": {"agree": 74, "disagree": 1, "too_close_to_tell": 3}}, "r²SCAN+rVV10 against HSE06": {"on_each_member's_sign": {"agree": 12, "disagree": 0, "too_close_to_tell": 1}, "on_each_pair's_order": {"agree": 74, "disagree": 1, "too_close_to_tell": 3}, "mean_difference": -0.262, "mean_absolute_difference_as_percent_of_the_mean_size": 3.3, "mean_absolute_difference_in_changes_between_members_as_percent_of_their_mean_size": 4.7}, "r²SCAN against HSE06": {"on_each_member's_sign": {"agree": 12, "disagree": 0, "too_close_to_tell": 1}, "on_each_pair's_order": {"agree": 74, "disagree": 1, "too_close_to_tell": 3}, "mean_difference": -0.754, "mean_absolute_difference_as_percent_of_the_mean_size": 8.9, "mean_absolute_difference_in_changes_between_members_as_percent_of_their_mean_size": 6.7}, "PBEsol against HSE06": {"on_each_member's_sign": {"agree": 11, "disagree": 0, "too_close_to_tell": 1}, "on_each_pair's_order": {"agree": 64, "disagree": 0, "too_close_to_tell": 2}, "mean_difference": 0.892, "mean_absolute_difference_as_percent_of_the_mean_size": 10.8, "mean_absolute_difference_in_changes_between_members_as_percent_of_their_mean_size": 11.5}, "LDA against HSE06": {"on_each_member's_sign": {"agree": 11, "disagree": 0, "too_close_to_tell": 1}, "on_each_pair's_order": {"agree": 64, "disagree": 0, "too_close_to_tell": 2}, "mean_difference": 1.38, "mean_absolute_difference_as_percent_of_the_mean_size": 16.8, "mean_absolute_difference_in_changes_between_members_as_percent_of_their_mean_size": 19.2}}}, {"quantity": "the wurtzite phase's C33, in GPa", "methods_and_checks": ["DFT, for one domain at 0 K, from structures that the learned potential PET-MAD proposed. Each functional has its own relaxations. Against measurements, the stiffness of stress-free cells in r²SCAN+rVV10 had errors of −16 to +14% (19 values) in AlN and its alloys."], "members": [{"member": "Sc", "r²SCAN+rVV10": 248.0, "r²SCAN": 251.0, "PBEsol": 224.0, "LDA": 230.0, "HSE06": 246.0}, {"member": "B", "r²SCAN+rVV10": 406.0, "r²SCAN": 404.0, "PBEsol": 382.0, "LDA": 399.0, "HSE06": 410.0}, {"member": "Y", "r²SCAN+rVV10": 263.0, "r²SCAN": 262.0, "PBEsol": 240.0, "LDA": 251.0, "HSE06": 260.0}, {"member": "Gd", "r²SCAN+rVV10": 272.0, "r²SCAN": 271.0, "PBEsol": 250.0, "LDA": 262.0, "HSE06": 269.0}, {"member": "La", "r²SCAN+rVV10": 276.0, "r²SCAN": 273.0, "PBEsol": 256.0, "LDA": 270.0, "HSE06": 273.0}, {"member": "Lu", "r²SCAN+rVV10": 262.0, "r²SCAN": 262.0, "PBEsol": 239.0, "LDA": 249.0, "HSE06": 258.0}, {"member": "In", "r²SCAN+rVV10": 346.0, "r²SCAN": 344.0, "PBEsol": 325.0, "LDA": 343.0, "HSE06": 347.0}, {"member": "Er", "r²SCAN+rVV10": 265.0, "r²SCAN": 264.0, "PBEsol": 242.0, "LDA": 253.0, "HSE06": 262.0}, {"member": "Nd", "r²SCAN+rVV10": 277.0, "r²SCAN": 274.0, "PBEsol": 256.0, "LDA": 270.0, "HSE06": 272.0}, {"member": "Dy", "r²SCAN+rVV10": 268.0, "r²SCAN": 268.0, "PBEsol": 246.0, "LDA": 257.0, "HSE06": 265.0}, {"member": "Yb", "r²SCAN+rVV10": 261.0, "r²SCAN": 261.0, "PBEsol": 239.0, "LDA": 249.0, "HSE06": 258.0}, {"member": "Sb", "r²SCAN+rVV10": 302.0, "r²SCAN": 299.0, "PBEsol": 279.0, "LDA": 293.0, "HSE06": 306.0}, {"member": "Cr", "note": "No value in r²SCAN+rVV10. Its gap is under 0.3 eV, so no response was calculated.", "HSE06": 244.0}, {"member": "Fe", "note": "Its own record lists a doubt. In r²SCAN+rVV10 the wurtzite phase's gap is under 0.6 eV, where a functional's error in the gap can weigh heavily on the responses. In the wurtzite phase the DFT code warned of changed_order, lower_energy_magnetic_state and unconfirmed_state.", "r²SCAN+rVV10": 340.0, "r²SCAN": 339.0, "HSE06": 339.0}], "agreement": {"margin": 1.5, "all methods": {"on_each_member's_sign": {"agree": 13, "disagree": 0}, "on_each_pair's_order": {"agree": 74, "disagree": 0, "too_close_to_tell": 4}}, "r²SCAN+rVV10 against HSE06": {"on_each_member's_sign": {"agree": 13, "disagree": 0}, "on_each_pair's_order": {"agree": 75, "disagree": 0, "too_close_to_tell": 3}, "mean_difference": 1.62, "mean_absolute_difference_as_percent_of_the_mean_size": 1.0, "mean_absolute_difference_in_changes_between_members_as_percent_of_their_mean_size": 6.1}, "r²SCAN against HSE06": {"on_each_member's_sign": {"agree": 13, "disagree": 0}, "on_each_pair's_order": {"agree": 74, "disagree": 0, "too_close_to_tell": 4}, "mean_difference": 0.538, "mean_absolute_difference_as_percent_of_the_mean_size": 1.0, "mean_absolute_difference_in_changes_between_members_as_percent_of_their_mean_size": 8.3}, "PBEsol against HSE06": {"on_each_member's_sign": {"agree": 12, "disagree": 0}, "on_each_pair's_order": {"agree": 62, "disagree": 0, "too_close_to_tell": 4}, "mean_difference": -20.7, "mean_absolute_difference_as_percent_of_the_mean_size": 7.2, "mean_absolute_difference_in_changes_between_members_as_percent_of_their_mean_size": 8.6}, "LDA against HSE06": {"on_each_member's_sign": {"agree": 12, "disagree": 0}, "on_each_pair's_order": {"agree": 64, "disagree": 0, "too_close_to_tell": 2}, "mean_difference": -8.33, "mean_absolute_difference_as_percent_of_the_mean_size": 2.9, "mean_absolute_difference_in_changes_between_members_as_percent_of_their_mean_size": 10.1}}}]}